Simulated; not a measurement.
{"series": "SiClF3*, on the clean faces of conductors", "what_changes": "the face", "about": "These values are gathered from the members' own records, and the series may have further members that aren't given here. A pair of members is compared in the methods that have both. The methods disagree on it if two put it in opposite orders, each by more than any stated margin, and it's otherwise too close to tell if one is within that margin. Signs are counted likewise. A percentage is null where the mean size is within the margin. Agreement between methods doesn't show that they're right.", "quantities": [{"quantity": "the energy of SiClF3(g) → SiClF3*, in eV", "methods_and_checks": ["Plane-wave PAW DFT. rev-vdW-DF2 made the structures and vibrations, from starts that learned potentials proposed, and r²SCAN+rVV10, optB88-vdW and RPBE are single points on those structures. optB88-vdW is close kin to rev-vdW-DF2, so their agreement shows little, and RPBE has no dispersion, so it binds large fragments too weakly. A star marks what is adsorbed. Each fragment is alone in its cell on a clean face, where a film that grows is crowded and rough. Energies are electronic, with no zero-point energy unless they say so. Against 9 binding energies of H, O and small molecules on Ru, Rh and Ir, derived from measurements, the mean absolute error was 0.33 eV (29% of the mean size) in rev-vdW-DF2, 0.49 (43%) in r²SCAN+rVV10, 0.33 (29%) in optB88-vdW and 0.29 (25%) in RPBE. In rev-vdW-DF2, all of them were too strong. RPBE's error is mostly that of NH₃ and two alkanes, which it binds too weakly or not at all. In rev-vdW-DF2, 7 differences between them of over 0.2 eV (0.61 on average) were 25% off, and 100% had the right sign. So rev-vdW-DF2 missed our pass mark (0.2 eV and 25%, with differences under 50% off and 85% right in sign). Trends between faces are barely tested. No measured case had a halogen, a precursor or a large ligand, or was on Mo or a compound."], "members": [{"member": "C49-TiSi₂(021)", "rev-vdW-DF2": -0.24, "r²SCAN+rVV10": -0.27, "optB88-vdW": -0.32, "RPBE": 0.1}, {"member": "C54-TiSi₂(111)", "rev-vdW-DF2": -0.25, "r²SCAN+rVV10": -0.28, "optB88-vdW": -0.34, "RPBE": 0.13}, {"member": "C54-TiSi₂(131)", "rev-vdW-DF2": -0.6, "r²SCAN+rVV10": -0.72, "optB88-vdW": -0.69, "RPBE": -0.03}, {"member": "CoSi(100)", "rev-vdW-DF2": -0.41, "r²SCAN+rVV10": -0.54, "optB88-vdW": -0.48, "RPBE": 0.21}, {"member": "CoSi₂(110)", "rev-vdW-DF2": -0.29, "r²SCAN+rVV10": -0.38, "optB88-vdW": -0.37, "RPBE": 0.14}, {"member": "CoSi₂(111)", "rev-vdW-DF2": -0.26, "r²SCAN+rVV10": -0.29, "optB88-vdW": -0.34, "RPBE": 0.12}, {"member": "CsCl-type RuSi(110)", "rev-vdW-DF2": -0.26, "r²SCAN+rVV10": -0.33, "optB88-vdW": -0.35, "RPBE": 0.17}, {"member": "HfSi(210)", "rev-vdW-DF2": -0.44, "r²SCAN+rVV10": -0.55, "optB88-vdW": -0.53, "RPBE": 0.11}, {"member": "IrSi(011)", "rev-vdW-DF2": -0.31, "r²SCAN+rVV10": -0.4, "optB88-vdW": -0.39, "RPBE": 0.16}, {"member": "MnP-type RhSi(011)", "rev-vdW-DF2": -0.3, "r²SCAN+rVV10": -0.37, "optB88-vdW": -0.4, "RPBE": 0.16}, {"member": "Mo₃Si(110)", "rev-vdW-DF2": -0.28, "r²SCAN+rVV10": -0.33, "optB88-vdW": -0.37, "RPBE": 0.14}, {"member": "Mo₅Si₃(110)", "rev-vdW-DF2": -0.27, "r²SCAN+rVV10": -0.31, "optB88-vdW": -0.36, "RPBE": 0.13}, {"member": "NbSi₂(10-12)", "rev-vdW-DF2": -0.28, "r²SCAN+rVV10": -0.31, "optB88-vdW": -0.36, "RPBE": 0.12}, {"member": "NiSi(010)", "rev-vdW-DF2": -0.26, "r²SCAN+rVV10": -0.32, "optB88-vdW": -0.34, "RPBE": 0.16}, {"member": "NiSi(111)", "rev-vdW-DF2": -0.28, "r²SCAN+rVV10": -0.32, "optB88-vdW": -0.37, "RPBE": 0.14}, {"member": "NiSi₂(111)", "rev-vdW-DF2": -0.26, "r²SCAN+rVV10": -0.29, "optB88-vdW": -0.34, "RPBE": 0.13}, {"member": "PtSi(011)", "rev-vdW-DF2": -0.27, "r²SCAN+rVV10": -0.32, "optB88-vdW": -0.37, "RPBE": 0.14}, {"member": "TaSi₂(10-12)", "rev-vdW-DF2": -0.28, "r²SCAN+rVV10": -0.31, "optB88-vdW": -0.37, "RPBE": 0.11}, {"member": "Ti₅Si₃(0001)", "note": "It has no spin in r²SCAN+rVV10, which would make the slab a stronger magnet. Its energy includes rev-vdW-DF2's change with spin less the clean slab's, of -0.02 eV. It had the program's warning on its electronic state: unconfirmed state. In DFT 1 of its 3 starts didn't stay whole, and the lowest of those became SiF3* + Cl*, so this minimum may be a high and short-lived one, whose energy is no guide to how strongly the face binds it.", "rev-vdW-DF2": -1.85, "r²SCAN+rVV10": -1.99, "optB88-vdW": -1.86, "RPBE": -0.8}, {"member": "ZrSi₂(021)", "rev-vdW-DF2": -0.25, "r²SCAN+rVV10": -0.28, "optB88-vdW": -0.33, "RPBE": 0.11}, {"member": "hexagonal MoSi₂(10-11)", "rev-vdW-DF2": -0.28, "r²SCAN+rVV10": -0.31, "optB88-vdW": -0.37, "RPBE": 0.12}, {"member": "tetragonal MoSi₂(110)", "rev-vdW-DF2": -0.47, "r²SCAN+rVV10": -0.54, "optB88-vdW": -0.53, "RPBE": 0.18}, {"member": "tetragonal MoSi₂(112)", "rev-vdW-DF2": -0.28, "r²SCAN+rVV10": -0.31, "optB88-vdW": -0.36, "RPBE": 0.12}, {"member": "tetragonal WSi₂(112)", "rev-vdW-DF2": -0.28, "r²SCAN+rVV10": -0.31, "optB88-vdW": -0.36, "RPBE": 0.12}, {"member": "δ-Ni₂Si(100)", "rev-vdW-DF2": -0.49, "r²SCAN+rVV10": -0.66, "optB88-vdW": -0.55, "RPBE": 0.12}], "agreement": {"margin": 0.05, "all methods but RPBE": {"on_each_member's_sign": {"agree": 25, "disagree": 0}, "on_each_pair's_order": {"agree": 127, "disagree": 0, "too_close_to_tell": 173}}, "all methods": {"on_each_member's_sign": {"agree": 1, "disagree": 23, "too_close_to_tell": 1}, "on_each_pair's_order": {"agree": 49, "disagree": 26, "too_close_to_tell": 225}}, "r²SCAN+rVV10 against rev-vdW-DF2": {"on_each_member's_sign": {"agree": 25, "disagree": 0}, "on_each_pair's_order": {"agree": 128, "disagree": 0, "too_close_to_tell": 172}, "mean_difference": -0.064, "mean_absolute_difference_as_percent_of_the_mean_size": 16.9, "mean_absolute_difference_in_changes_between_members_as_percent_of_their_mean_size": 21.8}, "optB88-vdW against rev-vdW-DF2": {"on_each_member's_sign": {"agree": 25, "disagree": 0}, "on_each_pair's_order": {"agree": 127, "disagree": 0, "too_close_to_tell": 173}, "mean_difference": -0.0804, "mean_absolute_difference_as_percent_of_the_mean_size": 21.3, "mean_absolute_difference_in_changes_between_members_as_percent_of_their_mean_size": 7.7}, "RPBE against rev-vdW-DF2": {"on_each_member's_sign": {"agree": 1, "disagree": 23, "too_close_to_tell": 1}, "on_each_pair's_order": {"agree": 49, "disagree": 25, "too_close_to_tell": 226}, "mean_difference": 0.47, "mean_absolute_difference_as_percent_of_the_mean_size": 124.5, "mean_absolute_difference_in_changes_between_members_as_percent_of_their_mean_size": 64.7}}}]}